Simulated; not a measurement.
{"formula": "LaYBC2", "space_group": "I4mm", "property": "relaxed structure and formation energy", "method": {"name": "r²SCAN", "program": "dft", "known_error": "On alloys and other crystals with few anions or none in our tests, it missed measured formation enthalpies by 0.05 eV per atom and volumes by 1.5% on average. Its competing phases and elements may have used any of our builds. Put on one zero, their energies agreed within 0.13 meV per atom in nine of ten, but about one magnetic run in fifty ended in another state."}, "notes": ["A learned potential took the relaxation's first steps, and DFT finished it. No distortion of lower symmetry was looked for, except any that an order of spins or orbitals brings, so the crystal may be unstable against one.", "The hull is built from a list of measured and predicted phases of these elements, in the same method. Most of those were relaxed by a learned potential and then loosely by DFT, which in a few left the potential's cell as it was.", "In our tests the cohesive energies of 22 transition metals missed by 0.4 eV per atom on average, and a compound carries its elements' errors in proportion.", "The states at the Fermi level are averaged over about 0.1 eV.", "A label such as C1 counts that element's sites, in the structure's order.", "Our list of phases has no other structure of this formula, so none was compared."], "caution": "Some of these results are doubtful; see the notes after them.", "structure": {"cell": {"a": 3.798, "c": 11.051}, "sites": [["La", "2a", 0, 0, 0], ["Y", "2a", 0, 0, 0.2912], ["B", "2a", 0, 0, 0.6363], ["C", "2a", 0, 0, 0.5029], ["C", "2a", 0, 0, 0.7708]], "relaxed_in": "r²SCAN", "before_relaxation": {"source": "a calculated one from the Open Quantum Materials Database", "space_group": "I4mm", "cell": {"a": 3.789, "c": 11.061}, "sites": [["La", "2a", 0, 0, 0], ["Y", "2a", 0, 0, 0.291], ["B", "2a", 0, 0, 0.6367], ["C", "2a", 0, 0, 0.5029], ["C", "2a", 0, 0, 0.7716]]}}, "values": {"formation_energy_eV_per_atom": -0.461, "energy_above_hull_meV_per_atom": 54, "cohesive_energy_eV_per_atom": 6.36, "band_gap_eV": 0.0, "states_at_fermi_level_per_eV_per_atom": 0.31, "unenhanced_sommerfeld_coefficient_mJ_per_K2_per_mol_of_atoms": 0.74, "density_g_per_cm3": 5.47, "volume_Å3_per_atom": 15.94, "magnetic_order": "none", "dimensions_of_bonding": 3, "is_polar": true, "nearest_neighbours_Å": {"B–C": 1.47, "Y–C": 2.34, "La–C": 2.53}, "neighbours": {"La": "5 C (1 at 2.53 and 4 at 2.69 Å), 4 B at 3.08 Å, 5 Y (1 at 3.22 and 4 at 3.54 Å) and 4 La at 3.80 Å", "Y": "5 C (1 at 2.34 and 4 at 2.70 Å), 4 B at 3.18 Å and 5 La (1 at 3.22 and 4 at 3.54 Å) [1 more B at 3.81 Å]", "B": "2 C at 1.47 and 1.49 Å (180° apart) and 4 La at 3.08 Å", "C1": "1 B at 1.47 Å, 1 Y at 2.34 Å and 4 La at 2.69 Å", "C2": "1 B at 1.49 Å, 1 La at 2.53 Å and 4 Y at 2.70 Å"}, "shortest_distances_of_other_pairs_Å": {"Y–Y": 3.8}, "lowest_mixture_of_other_formulas": [{"formula": "Y3BC3", "space_group": "Cmcm", "share_of_atoms": 0.467, "formation_energy_eV_per_atom": -0.583, "structure_is_by_analogy": true}, {"formula": "La2BC2", "space_group": "C2/m", "share_of_atoms": 0.333, "formation_energy_eV_per_atom": -0.435, "structure_is_from": "OQMD"}, {"formula": "LaBC", "space_group": "P2_12_12_1", "share_of_atoms": 0.2, "formation_energy_eV_per_atom": -0.489, "structure_is_from": "the Materials Project"}], "energy_above_that_mixture_meV_per_atom": 54}, "notes_on_the_results": {"notes": ["In a separate calculation of its elastic constants at 0 K, a strain lowered the structure's energy, so it came out mechanically unstable. These values are for it undistorted.", "Through its 5 C, La shares edges with 4 La and 4 Y, and corners with 4 La (La–C–La 179°). Through its 5 C, Y shares edges with 4 La and 4 Y, and corners with 4 Y (Y–C–Y 170°). That count leaves out B.", "The formation energy is relative to double hcp La, hcp Y (ferromagnetic in r²SCAN, unlike the real metal; the moments lower that metal by about 40 meV per Y atom), α-rhombohedral B and graphite.", "No lower state came from starting with parallel spins."]}, "run_times": {"relaxation_and_ground_state": ["The learned potential PET-MAD, first guess at the structure, which DFT may not use (5 atoms): 11 s on 4 vCPUs (AMD EPYC).", "r²SCAN single point, 5 runs (5 atoms): from 9 s (400 k-points, light settings) to 19 s (400 k-points, spin-polarised, light settings) on 4 vCPUs (Intel Xeon), summing to 70 s.", "r²SCAN relaxation (5 atoms, 512 k-points, 6 steps): 20 s on 4 vCPUs (Intel Xeon).", "r²SCAN single point with band energies (5 atoms, 576 k-points, bands at 256 k-points): 27 s on 4 vCPUs (Intel Xeon).", "Together these used 8.5 vCPU-minutes."]}}